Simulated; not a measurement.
{"formula": "PtCu", "space_group": "R-3m", "property": "core-level shift in X-ray photoemission", "of": {"line": "Cu 2p", "reference": "copper, in space group 225"}, "method": {"name": "r²SCAN without spin–orbit coupling, with a core electron lifted to the Fermi level on one atom in a supercell of 50 atoms, and the valence electrons relaxed (ΔSCF). Our own script subtracts the reference crystal's result", "program": "VASP 6.6.1", "known_error": "In our tests on 43 lines of metals it missed the measured shifts by 0.3 eV on average, and Pd's and Pt's in intermetallics were about 0.6 too high."}, "notes": ["A positive shift is a higher binding energy than the reference's. The initial-state part is from the level's depth in the ground state, and the screening part is positive where the hole is screened less well than in the reference. Satellites, vibrations and surfaces are left out.", "The level's depth is from the crystal's own cell, and the screening part from two runs of the supercell with the same settings, with the hole and without. There the hole's atom is a species of its own, and the others may have softer PAW files.", "The reference was calculated at its measured structure."], "caution": "The crystal's structure or ground state is in some doubt; see the notes after the results.", "structure": {"cell": {"a": 2.72, "c": 12.748}, "sites": [["Pt", "3a", 0, 0, 0], ["Cu", "3b", 0, 0, 0.5]], "relaxed_in": "r²SCAN", "starting_structure": "a calculated one from the Materials Project"}, "values": {"binding_energy_from_the_fermi_level_eV": 932.17, "binding_energy_shift_eV": -0.53, "initial_state_part_eV": -0.7, "screening_part_eV": 0.17, "counted_from": "the Fermi level", "reference_counted_from": "the Fermi level"}, "ground_state": {"method": "r²SCAN", "program": "our DFT code", "energy_above_hull_meV_per_atom": 0, "magnetic_order": "none"}, "notes_on_the_results": {"notes": ["The remaining notes are on the crystal's structure and ground state.", "Learned potentials relaxed some other structures of this formula and put them higher, and DFT didn't calculate them, so one may still be lower."]}, "run_times": {"this_property": ["VASP, r²SCAN ground state with its core levels, 2 runs: 18 s (1 atom, 26×26×26 k-mesh) and 68 s (2 atoms, 8,788 k-points) on 16 vCPUs.", "VASP, r²SCAN ΔSCF core-level binding energy from a ground state and a core-hole run, 2 runs: 3.9 min (27 atoms, 4×4×4 k-mesh) and 16 min (50 atoms, 54 k-points) on 16 vCPUs (AMD EPYC).", "Together these used 5.8 vCPU-hours.", "Its runs, timed or not, include those on its reference."]}}